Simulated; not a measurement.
{"formula": "LaHfTa3O11", "space_group": "C2", "property": "spin–orbit splittings at the band edges", "method": {"name": "r²SCAN with spin–orbit coupling", "program": "dft", "known_error": "In our tests on 11 semiconductors with no atom heavier than tellurium, r²SCAN's split-off energies were typically 5% under the measured ones (in Carrier and Wei, arXiv:cond-mat/0403409), while its gaps are usually too narrow, and its spin splittings have had only one test against measurement (Sakano et al., arXiv:1205.3005)."}, "notes": ["The bands, and so the gap, were made self-consistent with spin–orbit coupling, with no atom moved.", "Coordinates of k are in the reciprocal axes of the conventional cell.", "The remaining notes are on the crystal's structure and ground state.", "In a wide-gap oxide of Ti, V, Nb, Ta, Mo or W, the gap in r²SCAN is typically 0 to 15% below the measured edge of absorption, by our tests.", "With spin–orbit coupling a gap in r²SCAN is usually too narrow, so it needn't be nearer the real one than the gap without."], "caution": "The crystal's structure or ground state is in some doubt; see the notes after the results.", "structure": {"cell": {"a": 6.284, "b": 10.859, "c": 12.485, "beta": 90.17}, "sites": [["La", "2a", 0, 0, 0], ["La", "2b", 0, 0.3344, 0.5], ["Hf", "4c", 0.1782, 0.8478, 0.2487], ["Ta", "2a", 0, 0.3342, 0], ["Ta", "2b", 0, 0.9966, 0.5], ["Ta", "4c", 0.1387, 0.1697, 0.2516], ["Ta", "4c", 0.18, 0.4897, 0.2495], ["O", "4c", 0.0008, 0.3354, 0.2909], ["O", "4c", 0.0031, 0.0033, 0.7908], ["O", "4c", 0.091, 0.1979, 0.0951], ["O", "4c", 0.0943, 0.1384, 0.4057], ["O", "4c", 0.123, 0.5479, 0.7495], ["O", "4c", 0.137, 0.7933, 0.7511], ["O", "4c", 0.1526, 0.4535, 0.0952], ["O", "4c", 0.1577, 0.8825, 0.4124], ["O", "4c", 0.2515, 0.6635, 0.2509], ["O", "4c", 0.2415, 0.8549, 0.0862], ["O", "4c", 0.2452, 0.4818, 0.4051]], "relaxed_in": "r²SCAN", "starting_structure": "a guess, made by putting other elements into another crystal's structure, and relaxing or resizing it with learned potentials"}, "values": {"r²SCAN_gap_without_the_coupling_eV": 3.9, "r²SCAN_gap_with_the_coupling_eV": 3.77, "valence_top_at": "zone-boundary point k = (0, 0, 0.5)", "conduction_bottom_at": "near k = (0.67, 0, 0.13)", "valence_spin_splitting_meV": 0, "valence_spin_splitting_coefficient_α_eV_Å": 0.12, "conduction_spin_splitting_meV": 48}, "ground_state": {"method": "r²SCAN", "program": "dft", "energy_above_hull_meV_per_atom": 0, "magnetic_order": "none"}, "notes_on_the_results": {"notes": ["Without the coupling, the valence edge at the zone-boundary point k = (0, 0, 0.5) has three levels within 125 meV. With it, the second pair of levels there lies 79 meV lower than the first, and the third 201 meV lower. The closest fit to one threefold level has a split-off energy of 136 meV. That doesn't count as a value, since without the coupling another level lies only 73 meV beyond them, and may be among those pairs.", "Without the coupling, the conduction edge isn't a threefold level that lies clear of the other bands, so it gets no split-off energy.", "Spins at the valence edge: the band's two branches lie within 1 meV of each other. Near the zone-boundary point k = (0, 0, 0.5) they part by 2αk, with a linear coefficient α of 0.12 eV Å roughly along [1 0 0] and next to nothing across it. The spins keep mostly to one axis, roughly along [1 0 3]. Their component along it makes up 99% of their squared length, with each direction of k weighted by its splitting squared. Rashba's pattern makes up 52% of the spins' squared length, with the same weights.", "Spins at the conduction edge: the band's two branches lie 48 meV apart, with their spins along [0 0 1]. The edge is a valley away from the k-points at which time reversal makes them meet, so it has no linear coefficient. Of such points the band comes nearest to the edge at the zone-boundary point k = (0.5, 0.5, −0.5), 65 meV higher, near which its branches part by 2αk, with α of 0.33 eV Å roughly along [3 1 2], 0.12 roughly along [2 0 −1], and next to nothing at right angles to both.", "The remaining notes are on the crystal's structure and ground state.", "The ground state's band edges weren't searched for again with spin–orbit coupling, so its gap with that may be too wide."]}, "run_times": {"this_property": ["r²SCAN+SOC single point with band energies (32 atoms, 24 k-points, with a search for the band edges over many further k-points): 2.6 min on 16 vCPUs (AMD EPYC)."]}}